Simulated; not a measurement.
{"formula": "MgZrIrCu", "space_group": "F-43m", "property": "Mössbauer parameters", "of": {"nucleus": "193Ir"}, "method": {"name": "r²SCAN", "program": "dft", "known_error": "In our tests its isomer shifts missed 7 measured ones by 0.12 mm/s on average, of a range of 2.5, but none was in an alloy."}, "notes": ["The parameters are for atoms at rest. They are calculated with harder PAW data than usual. Velocities are for the γ ray of 73 keV.", "The isomer shift is against Ir metal, from the density at the nucleus by a straight line that is fitted to the measured shifts of 7 sites. So few sites make the known error itself unsure, and five of them are complex ions, which we calculated in salts of our own choice.", "The values leave out spin–orbit coupling."], "values": {"sites": {"Ir": {"isomer_shift_mm_per_s": 1.88, "quadrupole_splitting_mm_per_s": 0}}}, "structure": {"cell": {"a": 6.386}, "sites": [["Mg", "4a", 0, 0, 0], ["Zr", "4b", 0.5, 0.5, 0.5], ["Ir", "4c", 0.25, 0.25, 0.25], ["Cu", "4d", 0.75, 0.75, 0.75]], "relaxed_in": "r²SCAN", "starting_structure": "a calculated one from the Alexandria database"}, "ground_state": {"method": "r²SCAN", "program": "dft", "energy_above_hull_meV_per_atom": 50, "magnetic_order": "none"}, "notes_on_the_results": {"notes": ["By Löwdin's projections, Ir's d orbitals hold 8.27 electrons. These counts move charge from anions to cations, so they compare only between sites with like neighbours, and to about 0.03 electron."]}, "run_times": {"this_property": ["r²SCAN single point with electric field gradients, 2 runs (4 atoms, 800 eV cutoff): 52 s (18×18×18 k-mesh) and 1.9 min (25×25×25 k-mesh) on 4 vCPUs (AMD EPYC).", "r²SCAN single point (4 atoms, 15×15×15 k-mesh): 15 s on 4 vCPUs (AMD EPYC).", "Together these used 12 vCPU-minutes."]}}